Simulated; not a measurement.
{"material": "amorphous SiO₂/largely crystalline HfO₂ with an oxide layer of 75% Gd and 25% Lu", "family": "dipole layers between amorphous silica and largely crystalline hafnia", "design": {"dopant": "Gd", "codopant": "Lu", "share": 25}, "added_cations_1e14_per_cm2": {"Gd": 5.44, "Lu": 1.81}, "method": "Learned potentials made this structure. NEP89 quenched the two films, and PET-MAD relaxed them, and then, with every mass set to 25 u, melted the middle of the stack at 5000 K, held it at 3200 K for 4.5 ps, cooled it to 1400 K in 9 ps and then to 100 K, and relaxed it. r²SCAN in VASP at 420 eV (PAW, Γ point, dipole correction) then relaxed it for up to 12 steps, towards 0.12 eV/Å. Atoms tagged 0 stayed where the potentials put them, and those tagged 2 moved as one body. A threshold shift is the vacuum step of a blank, which is the same stack with a layer of HfO₂, less this stack's. The learned potential is poor for open 4f shells, so it melted Y in place of Gd, and only the DFT relaxation tells the two apart. There Gd is trivalent, with its 4f electrons held in the core, so their levels are left out of the gap. Our DFT code has no PAW file of Eu, Gd or Yb with 4f in the core, so VASP calculated these cells. The undoped ones are our DFT code's.", "check_against_measurements": "This method missed its check: for six elements, differences between mean shifts were 0.32 V off, where 0.25 was allowed and predicting no change gives 0.44. That supports a large change's direction, and not its size. The other quantities are unchecked. Measured with Gd alone, in other stacks: about −0.35 V from a cap of unknown dose, though +0.11 V without the gate's silicon overlayer (Caraveo-Frescas et al., Applied Physics Letters, 2012). No measured shift was compared for Lu.", "limits": "There is no silicon channel, gate metal or fixed charge, and the layer was put at the interface by hand. The potentials have no explicit long-range electrostatics. PET-MAD's energies favour large dipoles more than r²SCAN's do, so it probably exaggerates differences between layers. The slab's free faces can set its gap. The melt's height is fixed by an assumed volume for each oxide, which the added thickness mostly repeats.", "note": "This is one small glass. Its step scatters from glass to glass by 0.6 to 1.2 V, depending on the layer, so only the mean of many is a prediction. A state's shares are of its weight inside VASP's PAW spheres, and another division would give other shares.", "zero_of_the_shifts": "The blank only adds HfO₂ to HfO₂, which should shift nothing, yet its vacuum step lies 0.26 ± 0.05 V from that of the stack with no layer, for an unknown cause. So the zero of these shifts is unsure by about that much, and those from the blank were mostly more negative than the measured ones.", "threshold_shift_of_all_cells_V": {"mean": -0.464, "standard_error": 0.085, "cells": 128, "mean_from_the_stack_with_no_layer": -0.2}, "r2SCAN": {"vacuum_step_hafnia_less_silica_eV": -3.038, "slab_gap_eV": 3.134, "highest_filled_state_shares": {"Si": 0.01, "O": 0.93, "Hf": 0.01, "Lu": 0.0, "Gd": 0.06}, "lowest_empty_state_shares": {"Si": 0.0, "O": 0.21, "Hf": 0.78, "Lu": 0.0, "Gd": 0.01}, "threshold_shift_V": 1.645, "largest_force_left_eV_per_angstrom": 0.264, "dopants": {"Gd": {"effective_coordination_number": 5.14, "oxygen_bond_angstrom": 2.281, "share_of_its_oxygens_on_Si": 0.22, "share_of_its_oxygens_on_Hf": 0.81}, "Lu": {"effective_coordination_number": 5.25, "oxygen_bond_angstrom": 2.177, "share_of_its_oxygens_on_Si": 0.45, "share_of_its_oxygens_on_Hf": 0.55}}, "Si_O_Si_bridges": 42, "oxygens_on_one_Si": 12, "O_O_bonds": 0}, "structure_from_the_learned_potentials": {"cell_angstrom": [10.5, 10.5, 29.0], "elements": "Si O O O O O O O O O Si Si O Si O O O O O Si O O Si Si Si O O Si O O O O O Si Si Si Si O O O Si O Si O O Si O Si O O O O O O O Si Si O O Si O Si Si O O Si O O O O O Si Hf Hf O Hf Hf O O O Hf O Hf O O O O O O O O O O O Hf Hf O O O O O O O O O O O Hf O O O Hf O Hf Hf O Hf O O Hf O Hf Hf O O Hf O O Hf O O Hf Hf O Hf O O O Hf O Hf O O Hf Lu Gd O O Gd O Gd O Gd Gd O O Lu O O Gd O O O O", "tags": "01001000000011111010000110011010001111010101011010101011001001100001111011121212221222222221112211222112122112121211121212221112211121211112122111111111111111111111", "positions_angstrom": [[1.001, 0.464, 6.227], [0.584, 9.474, 10.29], [0.733, 9.462, 5.6], [10.414, 1.648, 5.885], [5.058, 4.834, 10.328], [9.079, 9.995, 8.564], [3.467, 5.588, 7.439], [7.79, 6.24, 5.239], [2.524, 7.428, 5.614], [0.857, 7.606, 7.552], [3.625, 1.691, 6.69], [9.263, 5.832, 5.821], [9.374, 2.304, 12.223], [6.449, 5.67, 10.406], [7.076, 0.694, 12.079], [6.946, 3.169, 12.522], [9.334, 6.411, 13.892], [1.061, 4.887, 7.788], [0.538, 7.194, 11.926], [0.24, 6.236, 8.181], [2.949, 3.075, 7.177], [9.174, 3.035, 7.918], [0.988, 7.881, 5.949], [0.86, 5.834, 11.055], [3.526, 4.696, 10.779], [4.939, 6.402, 5.29], [7.831, 2.153, 5.861], [0.285, 2.552, 11.38], [0.059, 6.307, 9.738], [4.55, 7.909, 7.371], [4.967, 1.859, 10.254], [6.599, 3.22, 7.918], [0.977, 0.293, 7.832], [2.572, 4.368, 8.051], [7.853, 2.108, 11.7], [0.05, 0.098, 9.195], [0.218, 6.123, 14.711], [7.518, 9.154, 10.449], [10.41, 6.859, 5.229], [6.878, 5.985, 11.915], [3.802, 6.824, 6.406], [7.914, 2.3, 10.102], [9.294, 2.764, 6.295], [7.655, 4.819, 9.659], [5.089, 1.95, 6.023], [6.979, 9.535, 11.906], [2.811, 3.884, 9.567], [7.906, 3.385, 8.895], [1.488, 2.078, 12.291], [3.947, 0.714, 7.924], [3.686, 0.376, 12.651], [9.305, 6.053, 7.446], [0.12, 1.557, 10.03], [6.349, 5.993, 7.4], [2.488, 5.946, 10.921], [4.015, 9.616, 11.652], [7.565, 9.588, 8.894], [6.233, 4.165, 5.464], [7.961, 8.859, 12.958], [6.339, 5.727, 5.794], [6.504, 0.295, 8.669], [4.954, 0.641, 9.217], [1.053, 8.747, 11.709], [2.498, 0.951, 5.779], [7.126, 8.416, 7.875], [6.422, 2.822, 6.331], [9.533, 4.225, 5.569], [0.437, 7.664, 15.371], [5.944, 7.044, 9.679], [3.634, 4.083, 12.27], [4.322, 9.886, 10.083], [5.906, 7.376, 8.106], [1.047, 3.645, 16.469], [8.993, 3.189, 19.387], [1.584, 5.637, 14.044], [8.825, 6.906, 23.342], [3.424, 5.223, 18.357], [1.821, 8.161, 21.758], [1.1, 1.904, 15.495], [1.825, 0.186, 21.953], [3.574, 9.573, 22.242], [5.324, 8.161, 21.76], [5.713, 6.965, 16.314], [0.077, 5.757, 23.766], [3.574, 2.95, 23.713], [8.824, 5.434, 21.956], [0.074, 8.196, 23.715], [5.322, 2.91, 21.757], [7.07, 2.949, 23.712], [7.074, 8.199, 23.718], [3.575, 0.51, 23.766], [4.907, 2.276, 17.722], [5.246, 5.273, 17.446], [2.704, 8.665, 11.761], [3.574, 4.322, 22.242], [0.074, 9.571, 22.244], [3.084, 4.3, 16.263], [2.152, 6.605, 17.596], [0.075, 2.948, 23.711], [7.073, 0.509, 23.771], [1.825, 2.911, 21.757], [4.454, 10.229, 19.451], [7.51, 1.743, 19.489], [3.575, 5.759, 23.769], [7.276, 2.803, 15.933], [8.823, 8.161, 21.76], [5.326, 0.185, 21.952], [8.935, 8.468, 14.545], [5.869, 5.297, 14.954], [5.323, 5.436, 21.953], [7.418, 7.7, 15.572], [7.074, 9.572, 22.246], [3.523, 3.806, 20.012], [1.826, 6.906, 23.34], [2.341, 8.026, 16.191], [0.052, 4.142, 20.22], [5.2, 8.308, 19.371], [8.823, 0.185, 21.957], [3.748, 6.923, 19.615], [5.325, 1.656, 23.34], [1.661, 4.19, 18.323], [8.824, 1.657, 23.342], [5.324, 6.906, 23.342], [7.072, 5.76, 23.766], [10.264, 1.573, 19.873], [1.58, 2.745, 19.661], [7.154, 9.411, 20.162], [0.075, 0.509, 23.767], [1.825, 1.658, 23.34], [2.207, 1.438, 18.288], [9.828, 6.776, 19.128], [8.839, 0.051, 19.705], [7.073, 4.322, 22.242], [10.431, 9.408, 20.167], [0.075, 4.322, 22.241], [6.753, 7.224, 18.674], [7.615, 4.696, 19.955], [9.975, 2.857, 17.636], [8.188, 6.674, 19.962], [1.827, 5.436, 21.95], [7.798, 0.901, 16.316], [3.57, 8.2, 23.712], [8.823, 2.911, 21.758], [5.417, 3.495, 16.19], [3.582, 5.057, 14.252], [1.284, 7.719, 19.409], [9.073, 10.368, 15.187], [4.541, 2.917, 14.541], [4.844, 2.243, 12.372], [6.102, 0.104, 16.426], [0.641, 0.454, 17.144], [0.548, 9.568, 13.015], [4.045, 0.185, 17.201], [7.574, 5.032, 13.598], [1.666, 9.124, 17.821], [2.542, 10.012, 15.614], [1.774, 0.647, 13.773], [0.375, 4.255, 11.259], [10.294, 4.984, 15.781], [5.322, 1.819, 19.764], [4.604, 8.405, 17.396], [5.457, 9.058, 12.217], [8.985, 0.066, 17.764], [3.941, 7.09, 15.266]]}, "structure_after_r2SCAN": {"cell_angstrom": [10.5, 10.5, 29.0], "elements": "Si O O O O O O O O O Si Si O Si O O O O O Si O O Si Si Si O O Si O O O O O Si Si Si Si O O O Si O Si O O Si O Si O O O O O O O Si Si O O Si O Si Si O O Si O O O O O Si Hf Hf O Hf Hf O O O Hf O Hf O O O O O O O O O O O Hf Hf O O O O O O O O O O O Hf O O O Hf O Hf Hf O Hf O O Hf O Hf Hf O O Hf O O Hf O O Hf Hf O Hf O O O Hf O Hf O O Hf Lu Gd O O Gd O Gd O Gd Gd O O Lu O O Gd O O O O", "tags": "01001000000011111010000110011010001111010101011010101011001001100001111011121212221222222221112211222112122112121211121212221112211121211112122111111111111111111111", "positions_angstrom": [[1.001, 0.464, 6.227], [0.581, 9.393, 10.252], [0.733, 9.462, 5.6], [10.414, 1.648, 5.885], [5.064, 4.789, 10.313], [9.079, 9.995, 8.564], [3.467, 5.588, 7.439], [7.79, 6.24, 5.239], [2.524, 7.428, 5.614], [0.857, 7.606, 7.552], [3.625, 1.691, 6.69], [9.263, 5.832, 5.821], [9.437, 2.164, 12.218], [6.439, 5.647, 10.391], [7.121, 0.594, 12.067], [7.012, 3.054, 12.529], [9.448, 6.201, 13.814], [1.061, 4.887, 7.788], [0.57, 7.108, 11.946], [0.24, 6.236, 8.181], [2.949, 3.075, 7.177], [9.174, 3.035, 7.918], [0.988, 7.881, 5.949], [0.872, 5.75, 11.057], [3.546, 4.619, 10.781], [4.939, 6.402, 5.29], [7.831, 2.153, 5.861], [0.334, 2.464, 11.365], [0.084, 6.258, 9.747], [4.55, 7.909, 7.371], [4.944, 1.811, 10.232], [6.599, 3.22, 7.918], [0.977, 0.293, 7.832], [2.572, 4.368, 8.051], [7.916, 2.009, 11.682], [0.058, 0.05, 9.178], [0.238, 5.907, 14.755], [7.542, 9.095, 10.429], [10.41, 6.859, 5.229], [6.845, 5.946, 11.916], [3.802, 6.824, 6.406], [7.942, 2.283, 10.099], [9.294, 2.764, 6.295], [7.665, 4.813, 9.667], [5.089, 1.95, 6.023], [7.002, 9.432, 11.887], [2.799, 3.852, 9.565], [7.906, 3.385, 8.895], [1.554, 1.987, 12.259], [3.947, 0.714, 7.924], [3.682, 0.244, 12.582], [9.305, 6.053, 7.446], [0.152, 1.493, 10.02], [6.349, 5.993, 7.4], [2.502, 5.854, 10.977], [4.041, 9.497, 11.58], [7.565, 9.588, 8.894], [6.233, 4.165, 5.464], [7.976, 8.724, 12.932], [6.339, 5.727, 5.794], [6.504, 0.295, 8.669], [4.954, 0.604, 9.19], [1.071, 8.654, 11.648], [2.498, 0.951, 5.779], [7.126, 8.416, 7.875], [6.422, 2.822, 6.331], [9.533, 4.225, 5.569], [0.445, 7.469, 15.349], [5.929, 7.024, 9.679], [3.692, 3.991, 12.271], [4.377, 9.802, 10.03], [5.906, 7.376, 8.106], [1.153, 3.484, 16.382], [9.044, 2.894, 19.259], [1.673, 5.424, 14.231], [8.853, 6.611, 23.206], [3.501, 4.978, 18.268], [1.85, 7.865, 21.621], [1.209, 1.75, 15.404], [1.853, -0.109, 21.816], [3.602, 9.278, 22.105], [5.352, 7.866, 21.623], [5.766, 6.709, 16.202], [0.105, 5.461, 23.629], [3.602, 2.654, 23.576], [8.852, 5.139, 21.82], [0.102, 7.901, 23.578], [5.351, 2.615, 21.62], [7.098, 2.653, 23.576], [7.102, 7.904, 23.581], [3.604, 0.214, 23.63], [4.976, 1.944, 17.639], [5.353, 5.049, 17.414], [2.722, 8.561, 11.652], [3.602, 4.026, 22.105], [0.102, 9.276, 22.108], [3.228, 4.055, 16.269], [2.27, 6.377, 17.423], [0.103, 2.653, 23.574], [7.101, 0.214, 23.634], [1.853, 2.616, 21.62], [4.344, 9.825, 19.476], [7.573, 1.489, 19.402], [3.603, 5.464, 23.632], [7.306, 2.492, 15.975], [8.851, 7.866, 21.623], [5.354, -0.11, 21.816], [9.004, 8.241, 14.44], [5.865, 5.038, 14.928], [5.351, 5.14, 21.816], [7.488, 7.383, 15.435], [7.102, 9.276, 22.11], [3.538, 3.556, 19.913], [1.854, 6.611, 23.203], [2.381, 7.776, 16.007], [0.067, 3.871, 20.106], [5.249, 7.99, 19.305], [8.851, -0.111, 21.82], [3.777, 6.626, 19.536], [5.353, 1.361, 23.203], [1.722, 4.018, 18.241], [8.852, 1.362, 23.205], [5.352, 6.611, 23.206], [7.101, 5.465, 23.63], [10.282, 1.298, 19.78], [1.603, 2.522, 19.51], [7.107, 9.308, 20.061], [0.103, 0.214, 23.63], [1.853, 1.363, 23.203], [2.25, 1.208, 18.188], [9.939, 6.476, 18.962], [8.866, -0.203, 19.602], [7.101, 4.027, 22.105], [10.442, 9.128, 20.039], [0.103, 4.027, 22.104], [6.882, 6.979, 18.743], [7.684, 4.381, 19.835], [10.197, 2.588, 17.588], [8.348, 6.317, 19.872], [1.855, 5.141, 21.813], [7.77, 0.572, 16.194], [3.598, 7.905, 23.575], [8.851, 2.615, 21.621], [5.456, 3.238, 16.185], [3.67, 4.828, 14.251], [1.397, 7.491, 19.244], [9.176, 10.088, 15.157], [4.573, 2.694, 14.543], [4.893, 2.106, 12.352], [6.096, -0.254, 16.238], [0.626, 0.241, 16.979], [0.582, 9.469, 12.966], [4.008, -0.14, 17.111], [7.598, 4.928, 13.552], [1.823, 8.924, 17.653], [2.585, 9.751, 15.425], [1.826, 0.508, 13.684], [0.381, 4.175, 11.285], [10.276, 4.785, 15.821], [5.394, 1.404, 19.688], [4.723, 8.1, 17.354], [5.476, 8.967, 12.19], [8.952, -0.149, 17.669], [4.019, 6.871, 15.155]]}, "run_times": ["melt and quench of 2 cells with the learned potential PET-MAD, 64 runs (164 atoms): 1,991 to 5,593 s each on 4 vCPUs (AMD EPYC, Intel Xeon).", "r²SCAN relaxation in VASP, 128 runs (164 atoms): 2,190 to 6,919 s each on 16 vCPUs (AMD EPYC, Intel Xeon).", "a step, with no result as it stopped with an error, 8 runs: 3,705 to 4,633 s each on 16 vCPUs (AMD EPYC, Intel Xeon)."]}